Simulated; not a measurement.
{"formula": "Rb3NaFe2Cl8", "space_group": "C2/m", "property": "orbital make-up of the electronic states", "method": {"name": "r²SCAN+U+rVV10 (U = 2.5 eV on Fe), with Löwdin's projections of the states", "program": "our DFT code", "known_error": "In our tests on eleven compounds of Cr to Ni, VASP's U, which acts on other orbitals than our DFT code's, gave the d states 1 to 9 points more of the valence edge, in one made the lowest empty state another band's, and moved the d states' centre up by up to 0.4 eV and the anion's p down by up to 0.6 in the five where those were compared, while another choice of orbitals often changes a share by 10 to 60% of itself."}, "notes": ["Our DFT code projects the states on free atoms' orbitals, made orthogonal by Löwdin's method, and our own script averages over energy, so counts and shares are approximate.", "A shell's centre is the mean energy of the middle 80% of its filled states, over all its element's atoms, and its marks are the means around their 10% and 90% points. Its count includes its share of the bonds, so a formally empty shell has one too.", "Energies are from the valence-band top, and states are counted down to −12 eV, or −17 for Rb 4p and Cl 3p. A shell may have gaps between its marks, so its centre is a mean and needn't be a level. Weight in a distant band can pull a mark far out, and the centre too.", "The U lowers the filled states of the shell that it acts on and raises the empty ones, so these figures depend on its size.", "The shares of the highest filled and the lowest empty state are means over any states that are degenerate with them. Those within 0.3 eV can differ, since a flatter band nearby can outweigh that state.", "The rest of the states lies in shells that aren't named, such as most elements' outer s, or in no orbital, as between the atoms. Most metals' empty p shells aren't projected on, so their neighbours' counts and shares take in part of that weight.", "These states are calculated without spin–orbit coupling, which would split Rb 4p.", "The remaining notes are on the crystal's structure and ground state.", "In our tests on five chlorides and bromides, the gap in r²SCAN with a U was up to 1.5 eV too narrow.", "r²SCAN+U+rVV10 can choose the wrong magnetic order, or give one to a crystal that really has none.", "With a U, an order of the d orbitals can distort a crystal far more than it really does."], "caution": "The crystal's structure or ground state is in some doubt; see the notes after the results.", "structure": {"cell": {"a": 12.476, "b": 7.174, "c": 9.085, "beta": 91.18}, "sites": [["Rb", "2a", 0, 0, 0], ["Rb", "4i", 0.3402, 0, 0.6175], ["Na", "2c", 0, 0, 0.5], ["Fe", "4i", 0.3303, 0, 0.1954], ["Cl", "4i", 0.1714, 0, 0.3282], ["Cl", "4i", 0.2907, 0, 0.9528], ["Cl", "8j", 0.0748, 0.2542, 0.698]], "relaxed_in": "r²SCAN+U+rVV10 (U = 2.5 eV on Fe)", "starting_structure": "a calculated one from the Alexandria database"}, "values": {"filled_shells": {"Rb 4p": {"electrons_per_atom": 6.0, "centre_eV": -10.01, "lower_mark_eV": -10.1, "upper_mark_eV": -10.0}, "Fe 3d": {"electrons_per_atom": 6.2, "centre_eV": -3.6, "lower_mark_eV": -5.3, "upper_mark_eV": -0.5}, "Cl 3p": {"electrons_per_atom": 5.7, "centre_eV": -2.57, "lower_mark_eV": -4.1, "upper_mark_eV": -1.5}}, "shares_within_0.3_eV_of_the_valence_band_top_percent": {"Fe 3d": 79, "Cl 3p": 20, "the rest": 1}, "shares_within_0.3_eV_of_the_conduction_band_bottom_percent": {"Fe 3d": 87, "Cl 3p": 6, "the rest": 7}, "shares_of_the_highest_filled_state_percent": {"Fe 3d": 77, "Cl 3p": 22, "the rest": 1}, "shares_of_the_lowest_empty_state_percent": {"Fe 3d": 83, "Cl 3p": 7, "the rest": 11}}, "ground_state": {"method": "r²SCAN+U+rVV10", "program": "our DFT code", "energy_above_hull_meV_per_atom": 54, "magnetic_order": "antiferromagnetic"}, "notes_on_the_results": {"notes": ["The highest energy at which Rb 4p holds most of the states is −9.94 eV, and the next band begins 4.60 eV above that.", "The remaining notes are on the crystal's structure and ground state.", "The crystal's relaxation began in space group P-3m1 with 14 atoms in the primitive cell, and didn't keep that symmetry.", "The electrons with a U may settle in several states, and this is the lowest that a search found in this cell."]}, "run_times": {"this_property": ["Our DFT code, r²SCAN+U+rVV10 single point with density of states (28 atoms, 4×4×4 k-mesh, 9×9×9 k-mesh for the density of states, spin-polarised): 6.9 min on 16 vCPUs (Intel Xeon)."]}}